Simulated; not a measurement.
{"formula": "Sc4MoRu5", "space_group": "P4/mmm", "property": "electric field gradients and quadrupole couplings", "method": {"name": "r²SCAN", "program": "dft", "known_error": "In our tests on 74 crystals, 83 quadrupole couplings of various elements lay typically 10% from the measured ones, and within 25% four times in five, though small ones can be far off."}, "notes": ["The gradients are for atoms at rest. Vzz is the tensor's principal value of largest size. A coupling is the size of eQVzz/h, for the isotope's tabulated quadrupole moment Q (Stone, IAEA, INDC(NDS)-0833, 2021). A site's number counts its element's sites in the structure's order."], "caution": "Some of these results are doubtful; see the notes after them.", "structure": {"cell": {"a": 3.155, "c": 16.035}, "sites": [["Sc", "2g", 0, 0, 0.2023], ["Sc", "2g", 0, 0, 0.4001], ["Mo", "1a", 0, 0, 0], ["Ru", "1d", 0.5, 0.5, 0.5], ["Ru", "2h", 0.5, 0.5, 0.0915], ["Ru", "2h", 0.5, 0.5, 0.2968]], "relaxed_in": "r²SCAN", "starting_structure": "a calculated one from the Alexandria database"}, "values": {"sites": {"Sc1": {"Vzz_1e21_V_per_m2": 0.26, "asymmetry": 0.0, "Vzz_axis": "along c", "isotope": "45Sc", "quadrupole_coupling_size_MHz": 1.41, "highest_NQR_line_MHz": 0.301}, "Sc2": {"Vzz_1e21_V_per_m2": 0.21, "asymmetry": 0.0, "Vzz_axis": "along c", "isotope": "45Sc", "quadrupole_coupling_size_MHz": 1.13, "highest_NQR_line_MHz": 0.242}, "Mo": {"Vzz_1e21_V_per_m2": 0.0}, "Ru1": {"Vzz_1e21_V_per_m2": -1.27, "asymmetry": 0.0, "isotope": "101Ru", "quadrupole_coupling_size_MHz": 14.1, "highest_NQR_line_MHz": 4.24}, "Ru2": {"Vzz_1e21_V_per_m2": -4.98, "asymmetry": 0.0, "isotope": "101Ru", "quadrupole_coupling_size_MHz": 55.4, "highest_NQR_line_MHz": 16.6}, "Ru3": {"Vzz_1e21_V_per_m2": 1.04, "asymmetry": 0.0, "isotope": "101Ru", "quadrupole_coupling_size_MHz": 11.6, "highest_NQR_line_MHz": 3.47}}}, "ground_state": {"method": "r²SCAN", "program": "dft", "energy_above_hull_meV_per_atom": 58, "magnetic_order": "none"}, "notes_on_the_results": {"notes": ["At Mo, Vzz is under 0.005 in size, and is counted as zero.", "At Ru1, Ru2 and Ru3, a coarser mesh of k-points may change the gradient by up to a quarter, or by 0.04 × 10²¹ V/m² where it is small."]}, "run_times": {"this_property": ["r²SCAN single point with electric field gradients (10 atoms, 2,592 k-points): 17 s on 16 vCPUs (AMD EPYC).", "r²SCAN single point with electric field gradients (10 atoms, 1,176 k-points): 18 s on 4 vCPUs (AMD EPYC).", "Together these used 5.7 vCPU-minutes."]}}